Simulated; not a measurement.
{"formula": "BaPu2Se4", "space_group": "Cmcm", "property": "band gap", "method": {"name": "HSE06, without phonons or spin–orbit coupling", "program": "dft", "known_error": "We have no test on such magnets, and in our tests on four magnetic dioxides of actinides HSE06 missed the measured gap by 0.3 eV on average."}, "notes": ["The least direct gap is taken within one spin.", "HSE06 with spin–orbit coupling isn't set up here for magnets.", "Spin–orbit coupling, which is left out, splits a partly filled f shell, and may change this gap markedly.", "Coordinates of k are in the reciprocal axes of the conventional cell.", "The remaining notes are on the crystal's structure and ground state.", "A partly filled 5f shell has several states in r²SCAN, and a calculation can end in one that is up to 0.1 eV per atom above the lowest, with another gap and another ranking of the magnetic orders.", "r²SCAN puts the filled 5f levels of plutonium too high and the empty ones too low, so the real gap may be much wider than r²SCAN's.", "The ground state's two gaps alone don't show whether spin–orbit coupling has inverted the bands.", "r²SCAN+rVV10 can choose the wrong magnetic order, or give one to a crystal that really has none."], "caution": "The crystal's structure or ground state is in some doubt; see the notes after the results.", "values": {"band_gap_eV": 1.41, "gap_type": "indirect", "valence_top_at": "Γ", "conduction_bottom_at": "zone-boundary point k = (0, 1, 0)", "least_direct_gap_eV": 1.75, "least_direct_gap_at": "zone-boundary point k = (0, 1, 0)", "band_gap_with_spin_orbit_eV": null}, "structure": {"cell": {"a": 4.286, "b": 13.977, "c": 14.19}, "sites": [["Ba", "4c", 0, 0.1116, 0.25], ["Pu", "8f", 0, 0.3665, 0.0658], ["Se", "4a", 0, 0, 0], ["Se", "4c", 0, 0.4432, 0.25], ["Se", "8f", 0, 0.2669, 0.6142]], "relaxed_in": "r²SCAN+rVV10", "starting_structure": "a calculated one from the Alexandria database"}, "ground_state": {"method": "r²SCAN+rVV10", "program": "dft", "energy_above_hull_meV_per_atom": 21, "band_gap_eV": 0.62, "band_gap_with_spin_orbit_eV": 0.32, "magnetic_order": "ferrimagnetic"}, "notes_on_the_results": {"notes": ["Both edges belong to the majority spin.", "The remaining notes are on the crystal's structure and ground state.", "The crystal lies 21 meV per atom above another structure of this formula, one built by analogy with a form of BaLu₂Se₄, in space group Pnma.", "The ground state's moments on plutonium are the spins alone, without the orbital moments that spin–orbit coupling brings. The real moments on plutonium, and their order, may be quite different, or they may vanish.", "Relaxing the crystal in its magnetic order failed or led to another order, so its structure is not its own minimum.", "A distortion to a lower symmetry strains the crystal by up to 0.5% and shifts atoms by up to 0.04 Å, which is averaged out in the structure that is given."]}, "run_times": {"this_property": ["HSE06 single point with band energies, 2 runs (14 atoms, 20 k-points, bands at 7 k-points, spin-polarised): 2.4 to 3.5 h each on 16 vCPUs (Intel Xeon).", "PBEsol+U single point, 2 runs (14 atoms, 8 k-points, spin-polarised): 65 s to 8.1 min each on 4 vCPUs (Intel Xeon).", "PBEsol+U search for the lowest filling of the orbitals (14 atoms, 8 k-points, spin-polarised, light settings): 12 min on 4 vCPUs (Intel Xeon).", "Together these used 97 vCPU-hours."]}}